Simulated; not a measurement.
{"series": "Ru adatoms at steps of Ag", "what_changes": "the step", "about": "These values are gathered from the members' own records, and the series may have further members that aren't given here. A pair of members is compared in the methods that have both. The methods disagree on it if two put it in opposite orders, each by more than any stated margin, and it's otherwise too close to tell if one is within that margin. Signs are counted likewise. A percentage is null where the mean size is within the margin. Agreement between methods doesn't show that they're right.", "quantities": [{"quantity": "barrier for hopping along the step's foot, in eV", "methods_and_checks": ["Plane-wave PAW in the DFT code. Sites and paths were searched on a learned potential that was corrected to each member's first method, and were converged in every semilocal one, while any hybrid's values are single points. The steps lie only four to six rows apart, and wider terraces weren't tried. That, the slab's thinness and its k-mesh can each move a small value by a large part of itself. A barrier for hopping is the highest saddle on the lowest route that was found from the adatom's lowest site to a copy of it, less that site's energy. Against 5 measured barriers along steps, r²SCAN+rVV10's median error is 35% (0.27 eV), and against 10 measured Ehrlich–Schwoebel barriers it is 0.15 eV (120% of their mean size), with 0.68 eV the worst. PBEsol's are 39% and 136%, and RPBE's 30% and 98%. Always guessing the median measured value would err by 18% and 0.05 eV (44%), so both miss our marks. It was noticed afterwards that one measured descent probably counts from a trap at the step's brink. Counted so, r²SCAN+rVV10's median error falls to 0.10 eV (85%), which still misses. Real steps have kinks, at which descent can be easier."], "members": [{"member": "a B step (with a triangular microfacet) of Ag(111)", "note": "Its own record lists a doubt, and the adatom is only metastable on the surface.", "r²SCAN+rVV10": 0.466, "PBEsol": 0.5, "RPBE": 0.399}, {"member": "a close-packed step of Ag(100)", "note": "Its own record lists a doubt, and the adatom is only metastable on the surface.", "r²SCAN+rVV10": 0.457, "PBEsol": 0.556, "RPBE": 0.436}, {"member": "an A step (with a square microfacet) of Ag(111)", "note": "Its own record lists a doubt, and the adatom is only metastable on the surface.", "r²SCAN+rVV10": 0.411, "PBEsol": 0.536, "RPBE": 0.41}], "agreement": {"margin": 0.02, "all methods": {"on_each_member's_sign": {"agree": 3, "disagree": 0}, "on_each_pair's_order": {"agree": 0, "disagree": 1, "too_close_to_tell": 2}}, "PBEsol against r²SCAN+rVV10": {"on_each_member's_sign": {"agree": 3, "disagree": 0}, "on_each_pair's_order": {"agree": 0, "disagree": 1, "too_close_to_tell": 2}, "mean_difference": 0.086, "mean_absolute_difference_as_percent_of_the_mean_size": 19.3, "mean_absolute_difference_in_changes_between_members_as_percent_of_their_mean_size": 165.5}, "RPBE against r²SCAN+rVV10": {"on_each_member's_sign": {"agree": 3, "disagree": 0}, "on_each_pair's_order": {"agree": 1, "disagree": 0, "too_close_to_tell": 2}, "mean_difference": -0.0297, "mean_absolute_difference_as_percent_of_the_mean_size": 6.7, "mean_absolute_difference_in_changes_between_members_as_percent_of_their_mean_size": 120.0}}}, {"quantity": "Ehrlich–Schwoebel barrier, by a hop, in eV", "methods_and_checks": ["Plane-wave PAW in the DFT code. Sites and paths were searched on a learned potential that was corrected to each member's first method, and were converged in every semilocal one, while any hybrid's values are single points. The steps lie only four to six rows apart, and wider terraces weren't tried. That, the slab's thinness and its k-mesh can each move a small value by a large part of itself. An Ehrlich–Schwoebel barrier is the descent's saddle less that of the terrace's hop. Against 5 measured barriers along steps, r²SCAN+rVV10's median error is 35% (0.27 eV), and against 10 measured Ehrlich–Schwoebel barriers it is 0.15 eV (120% of their mean size), with 0.68 eV the worst. PBEsol's are 39% and 136%, and RPBE's 30% and 98%. Always guessing the median measured value would err by 18% and 0.05 eV (44%), so both miss our marks. It was noticed afterwards that one measured descent probably counts from a trap at the step's brink. Counted so, r²SCAN+rVV10's median error falls to 0.10 eV (85%), which still misses. Real steps have kinks, at which descent can be easier."], "members": [{"member": "a B step (with a triangular microfacet) of Ag(111)", "note": "Its own record lists a doubt, and the adatom is only metastable on the surface.", "r²SCAN+rVV10": 0.591, "PBEsol": 0.718, "RPBE": 0.494}, {"member": "a close-packed step of Ag(100)", "note": "Its own record lists a doubt, and the adatom is only metastable on the surface.", "r²SCAN+rVV10": 0.399, "PBEsol": 0.419, "RPBE": 0.234}, {"member": "an A step (with a square microfacet) of Ag(111)", "note": "Its own record lists a doubt, and the adatom is only metastable on the surface.", "r²SCAN+rVV10": 0.668, "PBEsol": 0.765, "RPBE": 0.549}], "agreement": {"margin": 0.02, "all methods": {"on_each_member's_sign": {"agree": 3, "disagree": 0}, "on_each_pair's_order": {"agree": 3, "disagree": 0}}, "PBEsol against r²SCAN+rVV10": {"on_each_member's_sign": {"agree": 3, "disagree": 0}, "on_each_pair's_order": {"agree": 3, "disagree": 0}, "mean_difference": 0.0813, "mean_absolute_difference_as_percent_of_the_mean_size": 14.7, "mean_absolute_difference_in_changes_between_members_as_percent_of_their_mean_size": 39.8}, "RPBE against r²SCAN+rVV10": {"on_each_member's_sign": {"agree": 3, "disagree": 0}, "on_each_pair's_order": {"agree": 3, "disagree": 0}, "mean_difference": -0.127, "mean_absolute_difference_as_percent_of_the_mean_size": 23.0, "mean_absolute_difference_in_changes_between_members_as_percent_of_their_mean_size": 25.3}}}, {"quantity": "Ehrlich–Schwoebel barrier, by exchange, in eV", "methods_and_checks": ["Plane-wave PAW in the DFT code. Sites and paths were searched on a learned potential that was corrected to each member's first method, and were converged in every semilocal one, while any hybrid's values are single points. The steps lie only four to six rows apart, and wider terraces weren't tried. That, the slab's thinness and its k-mesh can each move a small value by a large part of itself. An Ehrlich–Schwoebel barrier is the descent's saddle less that of the terrace's hop. Against 5 measured barriers along steps, r²SCAN+rVV10's median error is 35% (0.27 eV), and against 10 measured Ehrlich–Schwoebel barriers it is 0.15 eV (120% of their mean size), with 0.68 eV the worst. PBEsol's are 39% and 136%, and RPBE's 30% and 98%. Always guessing the median measured value would err by 18% and 0.05 eV (44%), so both miss our marks. It was noticed afterwards that one measured descent probably counts from a trap at the step's brink. Counted so, r²SCAN+rVV10's median error falls to 0.10 eV (85%), which still misses. Real steps have kinks, at which descent can be easier."], "members": [{"member": "a B step (with a triangular microfacet) of Ag(111)", "note": "Its own record lists a doubt, and the adatom is only metastable on the surface.", "r²SCAN+rVV10": 0.009, "PBEsol": -0.082, "RPBE": -0.07}, {"member": "a close-packed step of Ag(100)", "note": "Its own record lists a doubt, and the adatom is only metastable on the surface.", "r²SCAN+rVV10": -0.374, "PBEsol": -0.636, "RPBE": -0.526}, {"member": "an A step (with a square microfacet) of Ag(111)", "note": "Its own record lists a doubt, and the adatom is only metastable on the surface.", "r²SCAN+rVV10": 0.144, "PBEsol": 0.006, "RPBE": 0.015}], "agreement": {"margin": 0.02, "all methods": {"on_each_member's_sign": {"agree": 1, "disagree": 0, "too_close_to_tell": 2}, "on_each_pair's_order": {"agree": 3, "disagree": 0}}, "PBEsol against r²SCAN+rVV10": {"on_each_member's_sign": {"agree": 1, "disagree": 0, "too_close_to_tell": 2}, "on_each_pair's_order": {"agree": 3, "disagree": 0}, "mean_difference": -0.164, "mean_absolute_difference_as_percent_of_the_mean_size": 93.2, "mean_absolute_difference_in_changes_between_members_as_percent_of_their_mean_size": 33.0}, "RPBE against r²SCAN+rVV10": {"on_each_member's_sign": {"agree": 1, "disagree": 0, "too_close_to_tell": 2}, "on_each_pair's_order": {"agree": 3, "disagree": 0}, "mean_difference": -0.12, "mean_absolute_difference_as_percent_of_the_mean_size": 68.3, "mean_absolute_difference_in_changes_between_members_as_percent_of_their_mean_size": 14.1}}}, {"quantity": "energy at the step's foot, from the terrace, in eV", "methods_and_checks": ["Plane-wave PAW in the DFT code. Sites and paths were searched on a learned potential that was corrected to each member's first method, and were converged in every semilocal one, while any hybrid's values are single points. The steps lie only four to six rows apart, and wider terraces weren't tried. That, the slab's thinness and its k-mesh can each move a small value by a large part of itself. It is negative where the step's foot binds the adatom more strongly than the terrace does. It wasn't checked against measurements."], "members": [{"member": "a B step (with a triangular microfacet) of Ag(111)", "note": "Its own record lists a doubt, and the adatom is only metastable on the surface.", "r²SCAN+rVV10": -0.873, "PBEsol": -1.021, "RPBE": -0.711}, {"member": "a close-packed step of Ag(100)", "note": "Its own record lists a doubt, and the adatom is only metastable on the surface.", "r²SCAN+rVV10": -0.487, "PBEsol": -0.488, "RPBE": -0.364}, {"member": "an A step (with a square microfacet) of Ag(111)", "note": "Its own record lists a doubt, and the adatom is only metastable on the surface.", "r²SCAN+rVV10": -0.856, "PBEsol": -1.031, "RPBE": -0.709}], "agreement": {"margin": 0.02, "all methods": {"on_each_member's_sign": {"agree": 3, "disagree": 0}, "on_each_pair's_order": {"agree": 2, "disagree": 0, "too_close_to_tell": 1}}, "PBEsol against r²SCAN+rVV10": {"on_each_member's_sign": {"agree": 3, "disagree": 0}, "on_each_pair's_order": {"agree": 2, "disagree": 0, "too_close_to_tell": 1}, "mean_difference": -0.108, "mean_absolute_difference_as_percent_of_the_mean_size": 14.6, "mean_absolute_difference_in_changes_between_members_as_percent_of_their_mean_size": 45.1}, "RPBE against r²SCAN+rVV10": {"on_each_member's_sign": {"agree": 3, "disagree": 0}, "on_each_pair's_order": {"agree": 2, "disagree": 0, "too_close_to_tell": 1}, "mean_difference": 0.144, "mean_absolute_difference_as_percent_of_the_mean_size": 19.5, "mean_absolute_difference_in_changes_between_members_as_percent_of_their_mean_size": 10.1}}}, {"quantity": "adsorption energy at the step's foot, in eV", "methods_and_checks": ["Plane-wave PAW in the DFT code. Sites and paths were searched on a learned potential that was corrected to each member's first method, and were converged in every semilocal one, while any hybrid's values are single points. The steps lie only four to six rows apart, and wider terraces weren't tried. That, the slab's thinness and its k-mesh can each move a small value by a large part of itself. An adsorption energy is from the clean slab and the free atom, and is negative where the atom binds. Against 26 measured adsorption energies of metal atoms, nearly all on metals, r²SCAN+rVV10's median error is 26% (0.53 eV; always guessing the measured median gives 15%), and it binds too strongly in 21. That misses our mark of 10%."], "members": [{"member": "a B step (with a triangular microfacet) of Ag(111)", "note": "Its own record lists a doubt, and the adatom is only metastable on the surface.", "r²SCAN+rVV10": -3.587, "PBEsol": -4.148, "RPBE": -2.76}, {"member": "a close-packed step of Ag(100)", "note": "Its own record lists a doubt, and the adatom is only metastable on the surface.", "r²SCAN+rVV10": -3.495, "PBEsol": -4.092, "RPBE": -2.669}, {"member": "an A step (with a square microfacet) of Ag(111)", "note": "Its own record lists a doubt, and the adatom is only metastable on the surface.", "r²SCAN+rVV10": -3.56, "PBEsol": -4.151, "RPBE": -2.756}], "agreement": {"margin": 0.02, "all methods": {"on_each_member's_sign": {"agree": 3, "disagree": 0}, "on_each_pair's_order": {"agree": 2, "disagree": 0, "too_close_to_tell": 1}}, "PBEsol against r²SCAN+rVV10": {"on_each_member's_sign": {"agree": 3, "disagree": 0}, "on_each_pair's_order": {"agree": 2, "disagree": 0, "too_close_to_tell": 1}, "mean_difference": -0.583, "mean_absolute_difference_as_percent_of_the_mean_size": 16.4, "mean_absolute_difference_in_changes_between_members_as_percent_of_their_mean_size": 39.1}, "RPBE against r²SCAN+rVV10": {"on_each_member's_sign": {"agree": 3, "disagree": 0}, "on_each_pair's_order": {"agree": 2, "disagree": 0, "too_close_to_tell": 1}, "mean_difference": 0.819, "mean_absolute_difference_as_percent_of_the_mean_size": 23.1, "mean_absolute_difference_in_changes_between_members_as_percent_of_their_mean_size": 25.0}}}]}